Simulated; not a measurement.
{"formula": "La2O2(CO3)", "space_group": "C2/c", "property": "Seebeck coefficient against doping and temperature", "of": {"carriers": "electrons"}, "method": {"name": "Boltzmann equation at a constant relaxation time, on r²SCAN's bands with spin–orbit coupling", "program": "The DFT code and BoltzTraP2 26.3.1", "known_error": "In our only tests with gaps over 1 eV in r²SCAN, on three oxides and TiCoSb, whose gaps reach 2.2 eV, it fell short of all 14 measured coefficients, typically by a third. Our checks add no k-points between the lines that a note describes, so a value can occasionally be off by several times what they show, above all where many bands cross near an edge, as in a supercell."}, "notes": ["Each mass is that of one parabolic band with as many electrons and the same conductivity or Seebeck coefficient.", "The values without an axis are for grains of all orientations side by side. In so low a symmetry the axes are the conductivity's principal ones, which are found anew at each doping and temperature.", "While one sign of carrier conducts, the coefficient depends on how the relaxation time changes with energy, and not on its length. The second set of values has scattering in proportion to the density of states, which in doped crystals missed measurements by more, nearly always falling short, and sometimes had the wrong sign.", "The highest power factor is sought among the dopings of 10¹⁷ to 10²¹ per cm³ that give the coefficient the carriers' own sign, and leave the Fermi level within 0.5 eV of the gap.", "Doping only moves the Fermi level in the static crystal's bands, which is crude at 10²¹ per cm³. Phonon drag and polarons are left out, and whether the crystal can be so doped or so heated isn't calculated.", "The remaining notes are on the crystal's structure and ground state.", "The gap in r²SCAN is typically 20 to 30% too narrow, by our tests."], "values": {"net_doping_per_cm3": [1e+18, 1e+19, 1e+20, 1e+21], "seebeck_coefficient_microvolt_per_K": {"300 K": [-608, -410, -220, -69], "600 K": [-693, -495, -299, -115], "900 K": [-733, -534, -337, -143]}, "seebeck_coefficient_with_scattering_by_density_of_states_microvolt_per_K": {"300 K": [-550, -353, -167, -48], "600 K": [-644, -446, -252, -82], "900 K": [-691, -492, -296, -107]}, "seebeck_coefficient_by_axis_microvolt_per_K": {"best conducting": {"300 K": [-612, -414, -224, -71], "600 K": [-696, -498, -302, -116], "900 K": [-734, -536, -338, -143]}, "second": {"300 K": [-612, -414, -224, -71], "600 K": [-697, -498, -302, -116], "900 K": [-734, -536, -338, -143]}, "third": {"300 K": [null, -370, -178, null], "600 K": [null, null, null, null], "900 K": [null, null, null, null]}}, "conductivity_over_relaxation_time_1e18_per_ohm_m_s": {"300 K": [0.019, 0.19, 1.9, 16], "600 K": [0.017, 0.16, 1.6, 14], "900 K": [0.014, 0.14, 1.4, 12]}, "conductivity_over_relaxation_time_by_axis_1e18_per_ohm_m_s": {"best conducting": {"300 K": [0.026, 0.26, 2.6, 23], "600 K": [0.023, 0.23, 2.3, 20], "900 K": [0.02, 0.2, 2.0, 17]}, "second": {"300 K": [0.026, 0.26, 2.6, 23], "600 K": [0.023, 0.23, 2.3, 20], "900 K": [0.02, 0.2, 2.0, 17]}, "third": {"300 K": [null, 0.053, 0.47, null], "600 K": [null, null, null, null], "900 K": [null, null, null, null]}}, "fermi_level_above_the_conduction_band_bottom_eV": {"300 K": [-0.12, -0.06, 0.01, 0.13], "600 K": [-0.29, -0.17, -0.05, 0.11], "900 K": [-0.49, -0.32, -0.13, 0.08]}, "conductivity_mass_in_electron_masses": {"300 K": [1.5, 1.5, 1.5, 1.8], "600 K": [1.7, 1.7, 1.7, 2.0], "900 K": [2.0, 2.0, 2.0, 2.3]}, "seebeck_mass_in_electron_masses": {"300 K": [2.4, 2.4, 2.5, 2.4], "600 K": [2.4, 2.4, 2.3, 2.1], "900 K": [2.1, 2.1, 2.1, 1.9]}, "highest_power_factor_over_relaxation_time_1e10_W_per_m_K2_s": {"300 K": 11, "600 K": 21, "900 K": 26}, "doping_at_that_power_factor_per_cm3": {"300 K": 3e+20, "600 K": 5e+20, "900 K": 6e+20}, "seebeck_coefficient_at_that_power_factor_microvolt_per_K": {"300 K": -141, "600 K": -170, "900 K": -184}, "gap_of_these_bands_eV": 4.35}, "structure": {"cell": {"a": 12.234, "b": 7.064, "c": 16.494, "beta": 104.3}, "sites": [["La", "8f", 0.0518, 0.0871, 0.4051], ["La", "8f", 0.1136, 0.4185, 0.5969], ["La", "8f", 0.2164, 0.419, 0.9055], ["C", "4e", 0, 0.804, 0.25], ["C", "8f", 0.1931, 0.223, 0.2498], ["O", "4e", 0, 0.9851, 0.25], ["O", "8f", 0.0235, 0.2838, 0.8205], ["O", "8f", 0.0667, 0.4157, 0.4475], ["O", "8f", 0.103, 0.0815, 0.559], ["O", "8f", 0.1248, 0.2682, 0.1799], ["O", "8f", 0.1743, 0.2658, 0.321], ["O", "8f", 0.2168, 0.3677, 0.7514], ["O", "8f", 0.2296, 0.0844, 0.9408]], "relaxed_in": "r²SCAN", "starting_structure": "a calculated one from the Materials Project"}, "ground_state": {"method": "r²SCAN", "program": "dft", "energy_above_hull_meV_per_atom": 0, "magnetic_order": "none"}, "notes_on_the_results": {"notes": ["The bands have a gap of 4.35 eV, against a gap of 4.35 eV without spin–orbit coupling. r²SCAN puts empty f bands too low and filled ones too high, so these results would be unreliable if the narrow f bands of La lay near a band edge, which this calculation doesn't tell.", "The sums count the calculated bands' states within 1.2 eV of the band edges, with BoltzTraP2's limit on the Fermi function's argument (fd._FD_XMAX) set to 60. For the second set, our script finds the mean squared velocity at each energy in bins of 0.005 meV, on up to eight randomly shifted k-meshes.", "BoltzTraP2 interpolated the bands from 479 k-points that symmetry leaves distinct, and misses further points near the edges by about 1 meV. The crystal's lattice planes lie up to 16.0 Å apart, so each k-point near a band edge was put on a line of 16 across the zone, at right angles to those planes. As a check, the sums were repeated with lines of half as many, and with a Fourier series that is smoother from one line to the next, each time with other random shifts. That changes the given tables of Seebeck coefficients and conductivities by 5% or less, with a coefficient's size taken as at least 86 μV/K and at most 500. Any that it changes by over 5%, or doesn't give, is null, as is an axis's coefficient wherever its conductivity is. So is any mass or power factor that rests on one, or itself changes by over 10%, or whose best doping isn't settled."]}, "run_times": {"this_property": ["r²SCAN+SOC single point with band energies, 2 runs (48 atoms, 15 k-points): 40 s (bands at 21 k-points) and 84 s (bands at 46 k-points) on 16 vCPUs (AMD EPYC).", "r²SCAN+SOC single point with band energies, 4 runs (48 atoms, 15 k-points): from 6.1 min to 19 min (both of those: bands at 110 k-points) on 16 vCPUs (Intel Xeon), summing to 52 min.", "BoltzTraP2, band interpolation and Boltzmann transport, 3 runs (48 atoms, 40 bands): from 42 s (243 irreducible k-points) to 73 s (479 irreducible k-points) on 4 vCPUs (Intel Xeon), summing to 2.9 min.", "Together these used 15 vCPU-hours."]}}